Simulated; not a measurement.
{"formula": "Pu3Br3F5", "space_group": "P-62m", "property": "relaxed structure and formation energy", "method": {"name": "r²SCAN+U (U = 1 eV on Pu)", "program": "dft", "known_error": "On 18 oxides and halides of Np and Pu in our tests, each left out of the fit of its elements' energies, it missed measured formation enthalpies by 0.04 eV per atom on average, but, partly against estimated enthalpies, it put some halides 0.05 to 0.27 too low."}, "notes": ["A learned potential took the relaxation's first steps, and DFT finished it. No distortion of lower symmetry was looked for, except any that an order of spins or orbitals brings, so the crystal may be unstable against one.", "The values with spin–orbit coupling rest on a further run, with no atom moved and the spins started along c. All the others leave it out.", "The hull is built from a list of measured and predicted phases of these elements, in the same method. Most of those were relaxed by a learned potential and then loosely by DFT, which in a few left the potential's cell as it was.", "The energies of the metals with a U, and of O₂, F₂ and Cl₂, each have a shift that is fitted to measured formation enthalpies.", "The density takes Pu's mass number as 244.", "The states at the Fermi level are averaged over about 0.1 eV.", "A label such as F1 counts that element's sites, in the structure's order.", "The formation energy is relative to Pu's fitted energy, solid Br₂ and F₂'s fitted energy.", "Our list of phases has no other structure of this formula, so none was compared.", "The moments on plutonium are the spins alone, without the orbital moment, which opposes the spin and is usually as large or larger. The real moments on plutonium, and their order, may be quite different, and in many such metals they vanish. With five 5f electrons plutonium's real moment is about 1 μB at most, and with six it is zero, so a larger spin here doesn't mean a larger real moment.", "Plutonium has no stable isotope, so this crystal is radioactive.", "The formation energy isn't corrected for spin–orbit coupling.", "r²SCAN+U can choose the wrong magnetic order, or give one to a crystal that really has none."], "caution": "Some of these results are doubtful; see the notes after them.", "structure": {"cell": {"a": 7.37, "c": 5.807}, "sites": [["Pu", "3f", 0.3549, 0, 0], ["Br", "3g", 0.3276, 0, 0.5], ["F", "2c", "1/3", "2/3", 0], ["F", "3f", 0.7151, 0, 0]], "relaxed_in": "r²SCAN+U (U = 1 eV on Pu)", "before_relaxation": {"source": "a calculated one from the Alexandria database", "space_group": "P-62m", "cell": {"a": 7.42, "c": 5.779}, "sites": [["Pu", "3f", 0.3548, 0, 0], ["Br", "3g", 0.3365, 0, 0.5], ["F", "2c", "1/3", "2/3", 0], ["F", "3f", 0.7239, 0, 0]]}}, "values": {"formation_energy_eV_per_atom": -3.24, "energy_above_hull_meV_per_atom": 89, "band_gap_eV": 0.0, "states_at_fermi_level_per_eV_per_atom": 0.89, "unenhanced_sommerfeld_coefficient_mJ_per_K2_per_mol_of_atoms": 2.09, "density_g_per_cm3": 6.49, "volume_Å3_per_atom": 24.83, "magnetic_order": "ferromagnetic", "kind_of_order_is_decided_in_this_method": false, "net_moment_μB_per_formula_unit": 16.0, "band_gap_with_spin_orbit_eV": 0.0, "states_at_fermi_level_with_spin_orbit_per_eV_per_atom": 0.88, "dimensions_of_bonding": 3, "is_polar": false, "nearest_neighbours_Å": {"Pu–F": 2.38, "Pu–Br": 2.91}, "neighbours": {"Pu": "5 F (2 at 2.38, 2 at 2.40 and 1 at 2.66 Å) and 2 Br at 2.91 Å [distorted PuF₅Br₂ pentagonal bipyramid]", "Br": "2 Pu at 2.91 Å (172° apart)", "F1": "3 Pu at 2.38 Å", "F2": "3 Pu (2 at 2.40 and 1 at 2.66 Å)"}, "lowest_mixture_of_other_formulas": [{"formula": "PuF3", "space_group": "P6_3cm", "share_of_atoms": 0.509, "formation_energy_eV_per_atom": -4.229, "structure_is_by_analogy": true}, {"formula": "Pu3Br7", "space_group": "P6_3mc", "share_of_atoms": 0.364, "formation_energy_eV_per_atom": -1.959, "structure_is_from": "Alexandria"}, {"formula": "Pu2BrF4", "space_group": "R-3m", "share_of_atoms": 0.127, "formation_energy_eV_per_atom": -3.647, "structure_is_from": "Alexandria"}], "energy_above_that_mixture_meV_per_atom": 89}, "notes_on_the_results": {"notes": ["Through its 2 Br and 5 F, Pu shares edges with 4 Pu, and corners with 4 Pu.", "The magnetic order is undecided, since the lowest states are too close to rank with confidence.", "Occupations of the f shells' natural orbitals, out of 1 for each spin, with U = 1 eV on Pu: Pu, majority 1.00 × 2, 0.99 × 3, 0.36, 0.04 and minority 0.03, 0.02 × 2, 0.01 × 3, 0.00. These 5f orbitals are found without spin–orbit coupling, which would mix them, so the real states are combinations of them.", "The electrons with a U may settle in several states, and this is the lowest that a search found in this cell.", "The crystal comes out as a metal with its U, which suits insulators: a U favours moments, and an order of charges or orbitals that would open a gap can be missed."]}, "run_times": {"relaxation_and_ground_state": ["The learned potential PET-OMat, first guess at the structure, which DFT may not use (11 atoms): 13 s on 4 vCPUs (Intel Xeon).", "r²SCAN+U single point, 9 runs (spin-polarised): from 28 s (11 atoms, 80 k-points, light settings) to 73 s (11 atoms, 128 k-points, light settings) on 4 vCPUs, summing to 7.3 min.", "r²SCAN+U single point, 13 runs (spin-polarised): from 21 s (22 atoms, 40 k-points, light settings) to 7.5 min (22 atoms, 216 k-points) on 16 vCPUs, summing to 23 min.", "r²SCAN+U search for the lowest filling of the orbitals, 2 runs (11 atoms, 12 k-points, spin-polarised, light settings): 13 to 18 s each on 4 vCPUs.", "r²SCAN+U relaxation (11 atoms, 175 k-points, spin-polarised, 7 steps): 3.4 min on 16 vCPUs (Intel Xeon).", "r²SCAN+U single point with band energies, 2 runs (11 atoms, 432 k-points, spin-polarised): 2.1 min (bands at 3 k-points) and 2.8 min (bands at 96 k-points) on 16 vCPUs (Intel Xeon).", "r²SCAN+U single point with density of states (11 atoms, 80 k-points, 640-point k-mesh for the density of states, spin-polarised): 62 s on 16 vCPUs (Intel Xeon).", "r²SCAN+U+SOC single point with density of states (11 atoms, 80 k-points, 640-point k-mesh for the density of states): 83 s on 16 vCPUs (AMD EPYC).", "Together these used 9.5 vCPU-hours."]}}